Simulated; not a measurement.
{"material": "amorphous Ga₀.₉Al₀.₁O₁.₀₉N₀.₂₇ on GaN", "family": "amorphous insulators on GaN and silicon carbide", "design": {"channel": "GaN", "host": "Ga", "guest": "Al", "share": 0.1, "nitrogen": 0.2}, "what": "one periodic stack of amorphous Ga₀.₉Al₀.₁O₁.₀₉N₀.₂₇ and GaN(0001), with two interfaces", "formula": "Al6Ga171H18N137O69", "method": "Quenched from the melt with the learned potential PET-MAD, and partly relaxed in r²SCAN with the channel's inner planes held. The barriers use this stack's line-up, HSE06 edges for the channel, and dielectric-dependent PBE0 edges for the vibrating glass. The channel is two mirrored halves, whose backs are capped with hydrogen and face each other across a gap.", "check_against_measurements": {"summary": "Barriers for holes were compared with 18 photoemission values from three groups, mostly of simple oxides on GaN. A change of insulator within one group's values was 0.63 eV off, against 1.03 eV for predicting no change, but among the metal oxides alone it was hardly better than predicting no change. Barriers for electrons failed the same check (1.6 eV off, no better than no change), and oxynitrides, the interface's own dipole and the other properties are unchecked.", "properties": {"barrier for holes": {"bar": "missed, with an error in a change of 0.63 eV, where 0.5 was allowed and predicting no change gives 1.03", "least_change_taken_as_resolved": "0.65 eV"}}, "failed": {"barrier for electrons": "an error in a change of 1.63 eV, against a bar of 0.50 and 1.60 for predicting no change"}}, "known_limit": "Against 12 measured cases on GaN and SiC, ten of this method's conduction edges were within about 0.8 eV, as often high as low. MgO's was about 3 eV too low, and that of an oxide of Al and Ti 1.5 eV too high. So a change in the barrier for electrons between insulators was no better than predicting none.", "caveats": ["By our own rule, a cell is partly crystallised if its cations' strongest Bragg peak is over half a perfect crystal's. Glassy ones have 0.15 to 0.4 of it, and some lie between.", "The hybrid's gaps of these glasses can miss those of real films by about 2 eV either way. Silica's is 9.9 eV against a measured 8.9 (Afanas'ev and Stesmans, 2000), and MgO's barriers on GaN are 2.3 eV for holes and 0.1 for electrons, against a measured 1.2 and 2.8 (Supardan and colleagues, 2019)."], "against_photoemission": "This very pair wasn't compared. In the check's Ga₂O₃ on GaN, the insulator's conduction edge over the channel's valence edge is 0.38 eV below one group's measured value, and the barrier for holes is within 0.1 eV of one group's measured value. Nitrogen moves the valence edge, and this design may miss by another amount.", "quench_ps": 13.8, "partly_crystallised": false, "strongest_bragg_peak_of_the_cations": 0.29, "barriers_ev": {"electrons": 0.296, "holes": 0.604}, "r2scan_gap_at_one_k_point_ev": 1.534, "largest_force_left_ev_angstrom": 0.074, "structure_from_learned_potential": {"lattice_angstrom": [[9.567, 5.524, 0.0], [-9.567, 5.524, 0.0], [0.0, 0.0, 48.288]], "sites_fractional": [["Ga", 0.9993, 0.501, 0.5799], ["Ga", 0.1635, 0.8336, 0.5798], ["Ga", 0.9956, 0.0042, 0.5814], ["Ga", 0.1668, 0.3344, 0.5802], ["Ga", 0.3331, 0.6662, 0.5802], ["Ga", 0.3313, 0.1679, 0.5805], ["Ga", 0.4978, 0.4997, 0.5806], ["Ga", 0.6627, 0.8333, 0.58], ["Ga", 0.4954, 0.9971, 0.5782], ["Ga", 0.6629, 0.3344, 0.5807], ["Ga", 0.8332, 0.6715, 0.5827], ["Ga", 0.827, 0.1646, 0.5825], ["N", 0.1665, 0.6673, 0.5673], ["N", 0.3301, 0.0013, 0.5671], ["N", 0.1646, 0.1665, 0.5676], ["N", 0.3328, 0.5002, 0.5672], ["N", 0.4969, 0.8315, 0.5665], ["N", 0.4974, 0.3341, 0.5674], ["N", 0.6648, 0.6664, 0.5682], ["N", 0.8284, 0.0008, 0.5677], ["N", 0.664, 0.1678, 0.5676], ["N", 0.8309, 0.5027, 0.5688], ["N", 0.9969, 0.8369, 0.5682], ["N", 0.996, 0.3303, 0.5683], ["Ga", 0.1671, 0.6669, 0.527], ["Ga", 0.3326, 0.0003, 0.5268], ["Ga", 0.1661, 0.1663, 0.5272], ["Ga", 0.3335, 0.5, 0.527], ["Ga", 0.4997, 0.8327, 0.5266], ["Ga", 0.4996, 0.3334, 0.5271], ["Ga", 0.6668, 0.6665, 0.5275], ["Ga", 0.833, 0.0006, 0.5273], ["Ga", 0.6673, 0.1672, 0.5272], ["Ga", 0.8329, 0.5008, 0.5277], ["Ga", 0.9991, 0.8338, 0.5275], ["Ga", 0.9991, 0.3322, 0.5276], ["N", 0.0, 0.5, 0.514], ["N", 0.1667, 0.8333, 0.514], ["N", 0.0, 0.0, 0.514], ["N", 0.1667, 0.3333, 0.514], ["N", 0.3333, 0.6667, 0.514], ["N", 0.3333, 0.1667, 0.514], ["N", 0.5, 0.5, 0.514], ["N", 0.6667, 0.8333, 0.514], ["N", 0.5, 0.0, 0.514], ["N", 0.6667, 0.3333, 0.514], ["N", 0.8333, 0.6667, 0.514], ["N", 0.8333, 0.1667, 0.514], ["Ga", 0.0, 0.5, 0.4735], ["Ga", 0.1667, 0.8333, 0.4735], ["Ga", 0.0, 0.0, 0.4735], ["Ga", 0.1667, 0.3333, 0.4735], ["Ga", 0.3333, 0.6667, 0.4735], ["Ga", 0.3333, 0.1667, 0.4735], ["Ga", 0.5, 0.5, 0.4735], ["Ga", 0.6667, 0.8333, 0.4735], ["Ga", 0.5, 0.0, 0.4735], ["Ga", 0.6667, 0.3333, 0.4735], ["Ga", 0.8333, 0.6667, 0.4735], ["Ga", 0.8333, 0.1667, 0.4735], ["N", 0.1667, 0.6667, 0.4602], ["N", 0.3333, 1.0, 0.4602], ["N", 0.1667, 0.1667, 0.4602], ["N", 0.3333, 0.5, 0.4602], ["N", 0.5, 0.8333, 0.4602], ["N", 0.5, 0.3333, 0.4602], ["N", 0.6667, 0.6667, 0.4602], ["N", 0.8333, 1.0, 0.4602], ["N", 0.6667, 0.1667, 0.4602], ["N", 0.8333, 0.5, 0.4602], ["N", 0.0, 0.8333, 0.4602], ["N", 1.0, 0.3333, 0.4602], ["Ga", 0.1667, 0.6667, 0.4197], ["Ga", 0.3333, 1.0, 0.4197], ["Ga", 0.1667, 0.1667, 0.4197], ["Ga", 0.3333, 0.5, 0.4197], ["Ga", 0.5, 0.8333, 0.4197], ["Ga", 0.5, 0.3333, 0.4197], ["Ga", 0.6667, 0.6667, 0.4197], ["Ga", 0.8333, 1.0, 0.4197], ["Ga", 0.6667, 0.1667, 0.4197], ["Ga", 0.8333, 0.5, 0.4197], ["Ga", 0.0, 0.8333, 0.4197], ["Ga", 1.0, 0.3333, 0.4197], ["N", 0.0, 0.5, 0.4064], ["N", 0.1667, 0.8333, 0.4064], ["N", 0.0, 0.0, 0.4064], ["N", 0.1667, 0.3333, 0.4064], ["N", 0.3333, 0.6667, 0.4064], ["N", 0.3333, 0.1667, 0.4064], ["N", 0.5, 0.5, 0.4064], ["N", 0.6667, 0.8333, 0.4064], ["N", 0.5, 0.0, 0.4064], ["N", 0.6667, 0.3333, 0.4064], ["N", 0.8333, 0.6667, 0.4064], ["N", 0.8333, 0.1667, 0.4064], ["Ga", 0.0, 0.5, 0.3659], ["Ga", 0.1667, 0.8333, 0.3659], ["Ga", 0.0, 0.0, 0.3659], ["Ga", 0.1667, 0.3333, 0.3659], ["Ga", 0.3333, 0.6667, 0.3659], ["Ga", 0.3333, 0.1667, 0.3659], ["Ga", 0.5, 0.5, 0.3659], ["Ga", 0.6667, 0.8333, 0.3659], ["Ga", 0.5, 0.0, 0.3659], ["Ga", 0.6667, 0.3333, 0.3659], ["Ga", 0.8333, 0.6667, 0.3659], ["Ga", 0.8333, 0.1667, 0.3659], ["N", 0.1667, 0.6667, 0.3527], ["N", 0.3333, 1.0, 0.3527], ["N", 0.1667, 0.1667, 0.3527], ["N", 0.3333, 0.5, 0.3527], ["N", 0.5, 0.8333, 0.3527], ["N", 0.5, 0.3333, 0.3527], ["N", 0.6667, 0.6667, 0.3527], ["N", 0.8333, 1.0, 0.3527], ["N", 0.6667, 0.1667, 0.3527], ["N", 0.8333, 0.5, 0.3527], ["N", 0.0, 0.8333, 0.3527], ["N", 1.0, 0.3333, 0.3527], ["H", 0.3333, 1.0, 0.3315], ["H", 0.1667, 0.1667, 0.3315], ["H", 0.3333, 0.5, 0.3315], ["H", 0.5, 0.8333, 0.3315], ["H", 0.6667, 0.6667, 0.3315], ["H", 0.6667, 0.1667, 0.3315], ["H", 0.8333, 0.5, 0.3315], ["H", 0.0, 0.8333, 0.3315], ["H", 1.0, 0.3333, 0.3315], ["Ga", 0.0017, 0.4955, 0.999], ["Ga", 0.173, 0.8311, 0.0009], ["Ga", 0.0053, 0.0006, 1.0], ["Ga", 0.1679, 0.3304, 0.9979], ["Ga", 0.3391, 0.665, 0.9998], ["Ga", 0.3359, 0.1656, 0.0005], ["Ga", 0.5058, 0.4999, 0.0009], ["Ga", 0.6729, 0.8364, 0.9988], ["Ga", 0.5002, 0.9988, 0.9972], ["Ga", 0.6669, 0.3307, 0.0013], ["Ga", 0.8385, 0.6672, 0.0007], ["Ga", 0.8372, 0.1654, 0.9998], ["N", 0.1715, 0.6638, 0.0128], ["N", 0.337, 0.9983, 0.0132], ["N", 0.1705, 0.1662, 0.0135], ["N", 0.3359, 0.4972, 0.0122], ["N", 0.504, 0.835, 0.0125], ["N", 0.5005, 0.3321, 0.0139], ["N", 0.6716, 0.6688, 0.0136], ["N", 0.8378, 0.9996, 0.0135], ["N", 0.6676, 0.163, 0.0121], ["N", 0.8347, 0.4978, 0.0134], ["N", 0.0068, 0.8333, 0.0133], ["N", 0.0019, 0.3314, 0.0131], ["Ga", 0.1671, 0.6658, 0.0535], ["Ga", 0.3344, 0.9999, 0.0536], ["Ga", 0.1671, 0.167, 0.0535], ["Ga", 0.333, 0.4991, 0.0532], ["Ga", 0.501, 0.8342, 0.053], ["Ga", 0.4996, 0.3331, 0.0541], ["Ga", 0.6676, 0.6677, 0.0538], ["Ga", 0.8338, 0.9997, 0.0536], ["Ga", 0.6666, 0.1654, 0.0532], ["Ga", 0.8339, 0.4999, 0.0537], ["Ga", 0.0009, 0.8337, 0.0538], ["Ga", 0.0004, 0.3331, 0.0533], ["N", 0.0, 0.5, 0.067], ["N", 0.1667, 0.8333, 0.067], ["N", 0.0, 0.0, 0.067], ["N", 0.1667, 0.3333, 0.067], ["N", 0.3333, 0.6667, 0.067], ["N", 0.3333, 0.1667, 0.067], ["N", 0.5, 0.5, 0.067], ["N", 0.6667, 0.8333, 0.067], ["N", 0.5, 0.0, 0.067], ["N", 0.6667, 0.3333, 0.067], ["N", 0.8333, 0.6667, 0.067], ["N", 0.8333, 0.1667, 0.067], ["Ga", 0.0, 0.5, 0.1076], ["Ga", 0.1667, 0.8333, 0.1076], ["Ga", 0.0, 0.0, 0.1076], ["Ga", 0.1667, 0.3333, 0.1076], ["Ga", 0.3333, 0.6667, 0.1076], ["Ga", 0.3333, 0.1667, 0.1076], ["Ga", 0.5, 0.5, 0.1076], ["Ga", 0.6667, 0.8333, 0.1076], ["Ga", 0.5, 0.0, 0.1076], ["Ga", 0.6667, 0.3333, 0.1076], ["Ga", 0.8333, 0.6667, 0.1076], ["Ga", 0.8333, 0.1667, 0.1076], ["N", 0.1667, 0.6667, 0.1208], ["N", 0.3333, 1.0, 0.1208], ["N", 0.1667, 0.1667, 0.1208], ["N", 0.3333, 0.5, 0.1208], ["N", 0.5, 0.8333, 0.1208], ["N", 0.5, 0.3333, 0.1208], ["N", 0.6667, 0.6667, 0.1208], ["N", 0.8333, 1.0, 0.1208], ["N", 0.6667, 0.1667, 0.1208], ["N", 0.8333, 0.5, 0.1208], ["N", 0.0, 0.8333, 0.1208], ["N", 1.0, 0.3333, 0.1208], ["Ga", 0.1667, 0.6667, 0.1614], ["Ga", 0.3333, 1.0, 0.1614], ["Ga", 0.1667, 0.1667, 0.1614], ["Ga", 0.3333, 0.5, 0.1614], ["Ga", 0.5, 0.8333, 0.1614], ["Ga", 0.5, 0.3333, 0.1614], ["Ga", 0.6667, 0.6667, 0.1614], ["Ga", 0.8333, 1.0, 0.1614], ["Ga", 0.6667, 0.1667, 0.1614], ["Ga", 0.8333, 0.5, 0.1614], ["Ga", 0.0, 0.8333, 0.1614], ["Ga", 1.0, 0.3333, 0.1614], ["N", 0.0, 0.5, 0.1746], ["N", 0.1667, 0.8333, 0.1746], ["N", 0.0, 0.0, 0.1746], ["N", 0.1667, 0.3333, 0.1746], ["N", 0.3333, 0.6667, 0.1746], ["N", 0.3333, 0.1667, 0.1746], ["N", 0.5, 0.5, 0.1746], ["N", 0.6667, 0.8333, 0.1746], ["N", 0.5, 0.0, 0.1746], ["N", 0.6667, 0.3333, 0.1746], ["N", 0.8333, 0.6667, 0.1746], ["N", 0.8333, 0.1667, 0.1746], ["Ga", 0.0, 0.5, 0.2151], ["Ga", 0.1667, 0.8333, 0.2151], ["Ga", 0.0, 0.0, 0.2151], ["Ga", 0.1667, 0.3333, 0.2151], ["Ga", 0.3333, 0.6667, 0.2151], ["Ga", 0.3333, 0.1667, 0.2151], ["Ga", 0.5, 0.5, 0.2151], ["Ga", 0.6667, 0.8333, 0.2151], ["Ga", 0.5, 0.0, 0.2151], ["Ga", 0.6667, 0.3333, 0.2151], ["Ga", 0.8333, 0.6667, 0.2151], ["Ga", 0.8333, 0.1667, 0.2151], ["N", 0.1667, 0.6667, 0.2284], ["N", 0.3333, 1.0, 0.2284], ["N", 0.1667, 0.1667, 0.2284], ["N", 0.3333, 0.5, 0.2284], ["N", 0.5, 0.8333, 0.2284], ["N", 0.5, 0.3333, 0.2284], ["N", 0.6667, 0.6667, 0.2284], ["N", 0.8333, 1.0, 0.2284], ["N", 0.6667, 0.1667, 0.2284], ["N", 0.8333, 0.5, 0.2284], ["N", 0.0, 0.8333, 0.2284], ["N", 1.0, 0.3333, 0.2284], ["H", 0.3333, 1.0, 0.2495], ["H", 0.1667, 0.1667, 0.2495], ["H", 0.3333, 0.5, 0.2495], ["H", 0.5, 0.8333, 0.2495], ["H", 0.6667, 0.6667, 0.2495], ["H", 0.6667, 0.1667, 0.2495], ["H", 0.8333, 0.5, 0.2495], ["H", 0.0, 0.8333, 0.2495], ["H", 1.0, 0.3333, 0.2495], ["Ga", 0.8206, 0.9045, 0.792], ["Ga", 0.1739, 0.0136, 0.9458], ["O", 0.7324, 0.7514, 0.8186], ["O", 0.3284, 0.3364, 0.6606], ["Ga", 0.6924, 0.631, 0.8958], ["Ga", 0.5982, 0.7967, 0.6903], ["O", 0.0305, 0.6732, 0.9099], ["O", 0.6633, 0.8296, 0.7684], ["O", 0.7882, 0.5135, 0.7127], ["Ga", 0.3031, 0.6089, 0.726], ["O", 0.1771, 0.9749, 0.9102], ["Ga", 0.0474, 0.3668, 0.6881], ["O", 0.8331, 0.3969, 0.7583], ["O", 0.7332, 0.134, 0.7608], ["O", 0.9002, 0.3802, 0.6698], ["O", 0.8174, 0.8487, 0.6597], ["Ga", 0.0952, 0.3958, 0.8629], ["Ga", 0.5786, 0.6769, 0.746], ["Ga", 0.0164, 0.1694, 0.7388], ["O", 0.6321, 0.2011, 0.7059], ["O", 0.1453, 0.0029, 0.6554], ["O", 0.2123, 0.9494, 0.7586], ["O", 0.8132, 0.9993, 0.8588], ["Ga", 0.7469, 0.3773, 0.8325], ["Ga", 0.0209, 0.8331, 0.8954], ["O", 0.3526, 0.6613, 0.6186], ["Ga", 0.402, 0.625, 0.8867], ["Ga", 0.6698, 0.0193, 0.9434], ["O", 0.8293, 0.6971, 0.6208], ["O", 0.6618, 0.9563, 0.9072], ["O", 0.0493, 0.8767, 0.7096], ["O", 0.4993, 0.4961, 0.6201], ["O", 0.8393, 0.1455, 0.9609], ["Ga", 0.5047, 0.0377, 0.6899], ["Ga", 0.8058, 0.9957, 0.64], ["Ga", 0.7689, 0.246, 0.7289], ["Ga", 0.8426, 0.8346, 0.9468], ["O", 0.6172, 0.5822, 0.8623], ["N", 0.0165, 0.6893, 0.6671], ["Ga", 0.5034, 0.1854, 0.9389], ["Ga", 0.471, 0.1775, 0.8752], ["Ga", 0.1498, 0.1729, 0.6406], ["Ga", 0.9753, 0.8279, 0.6492], ["Ga", 0.1566, 0.7923, 0.6967], ["Ga", 0.4717, 0.8266, 0.6405], ["O", 0.4628, 0.3925, 0.7157], ["O", 0.4737, 0.7621, 0.7188], ["O", 0.1752, 0.5105, 0.6571], ["O", 0.6145, 0.4227, 0.8159], ["Al", 0.3283, 0.5054, 0.6409], ["O", 0.0137, 0.5022, 0.6178], ["O", 0.1938, 0.6938, 0.727], ["Ga", 0.005, 0.6534, 0.9476], ["Ga", 0.0615, 0.8626, 0.7824], ["O", 0.6588, 0.1931, 0.9184], ["O", 0.3044, 0.8216, 0.6573], ["O", 0.1808, 0.8227, 0.9598], ["Ga", 0.8534, 0.1481, 0.834], ["Ga", 0.324, 0.8782, 0.7448], ["O", 0.5001, 0.6492, 0.6606], ["O", 0.6093, 0.5175, 0.7589], ["N", 0.2699, 0.4386, 0.8789], ["Ga", 0.3384, 0.3207, 0.8887], ["O", 0.4786, 0.1327, 0.6574], ["N", 0.8477, 0.6706, 0.9604], ["O", 0.1324, 0.5872, 0.8552], ["O", 0.6584, 0.3062, 0.8645], ["N", 0.3457, 0.7638, 0.9042], ["Ga", 0.178, 0.7129, 0.8853], ["Ga", 0.3971, 0.3827, 0.7561], ["O", 0.3367, 0.1424, 0.9621], ["O", 0.1848, 0.3467, 0.6186], ["O", 0.1462, 0.3047, 0.9611], ["O", 0.9786, 0.1385, 0.9114], ["Ga", 0.0499, 0.6789, 0.8348], ["O", 0.8278, 0.2931, 0.8142], ["O", 0.3723, 0.6793, 0.9605], ["Ga", 0.209, 0.0356, 0.7253], ["N", 0.7218, 0.9967, 0.8097], ["O", 0.3282, 0.1714, 0.6195], ["N", 0.6885, 0.7136, 0.7117], ["O", 0.5357, 0.5261, 0.962], ["O", 0.0281, 0.2228, 0.6624], ["Ga", 0.2984, 0.9862, 0.6401], ["N", 0.0073, 0.9999, 0.9598], ["Ga", 0.8785, 0.8293, 0.7256], ["O", 0.8948, 0.732, 0.7581], ["O", 0.8544, 0.5712, 0.8367], ["Ga", 0.6313, 0.1501, 0.6342], ["Ga", 0.8516, 0.5157, 0.6761], ["Ga", 0.663, 0.6741, 0.6393], ["Al", 0.5211, 0.6682, 0.9479], ["Ga", 0.1129, 0.1947, 0.799], ["N", 0.8093, 0.165, 0.6233], ["O", 0.387, 0.5488, 0.7525], ["O", 0.487, 0.983, 0.6167], ["O", 0.6323, 0.3098, 0.619], ["O", 0.9852, 0.0399, 0.619], ["N", 0.676, 0.8383, 0.9584], ["N", 0.3099, 0.2933, 0.7902], ["O", 0.2202, 0.4463, 0.7057], ["Ga", 0.9827, 0.337, 0.6369], ["Ga", 0.4943, 0.3317, 0.6403], ["O", 0.885, 0.9901, 0.735], ["N", 0.4944, 0.9994, 0.9561], ["N", 0.2004, 0.2015, 0.7285], ["O", 0.3688, 0.2431, 0.8534], ["O", 0.5321, 0.6307, 0.9125], ["Ga", 0.2927, 0.3262, 0.6991], ["Ga", 0.7882, 0.5382, 0.7523], ["Ga", 0.8386, 0.9872, 0.8956], ["O", 0.9077, 0.3274, 0.8731], ["N", 0.6048, 0.9485, 0.6684], ["O", 0.6361, 0.3305, 0.9632], ["O", 0.1595, 0.8275, 0.6178], ["Al", 0.8671, 0.281, 0.7792], ["Al", 0.0017, 0.1655, 0.9467], ["Ga", 0.6865, 0.5005, 0.9483], ["O", 0.7307, 0.496, 0.9112], ["O", 0.0917, 0.7374, 0.8004], ["Ga", 0.5076, 0.9153, 0.8849], ["O", 0.0034, 0.5042, 0.9616], ["N", 0.8458, 0.8169, 0.9048], ["O", 0.6617, 0.4918, 0.6639], ["O", 0.0135, 0.2543, 0.7739], ["Al", 0.6228, 0.9662, 0.7758], ["O", 0.4634, 0.0196, 0.8641], ["O", 0.1047, 0.8082, 0.8637], ["Ga", 0.6309, 0.5253, 0.7017], ["Ga", 0.6633, 0.8542, 0.8381], ["Ga", 0.1407, 0.6572, 0.642], ["O", 0.6543, 0.8343, 0.6188], ["Ga", 0.7705, 0.3359, 0.8955], ["O", 0.049, 0.2558, 0.8327], ["Al", 0.7057, 0.5943, 0.8323], ["Ga", 0.4213, 0.319, 0.8194], ["N", 0.3277, 0.965, 0.7088], ["N", 0.4346, 0.2486, 0.9074], ["Ga", 0.3465, 0.8207, 0.943], ["N", 0.0124, 0.9967, 0.7931], ["O", 0.5115, 0.7769, 0.8612], ["O", 0.9433, 0.2702, 0.7192], ["O", 0.4506, 0.9022, 0.7695]]}, "structure_after_r2scan": {"lattice_angstrom": [[9.567, 5.524, 0.0], [-9.567, 5.524, 0.0], [0.0, 0.0, 48.288]], "sites_fractional": [["Ga", 0.0017, 0.5029, 0.5811], ["Ga", 0.1613, 0.8387, 0.5806], ["Ga", 0.9986, 0.0067, 0.581], ["Ga", 0.1706, 0.337, 0.5814], ["Ga", 0.3349, 0.6676, 0.5808], ["Ga", 0.333, 0.1702, 0.581], ["Ga", 0.4988, 0.5011, 0.5814], ["Ga", 0.6637, 0.8344, 0.5799], ["Ga", 0.4963, 0.999, 0.5779], ["Ga", 0.6639, 0.3347, 0.5817], ["Ga", 0.8328, 0.6721, 0.5825], ["Ga", 0.8273, 0.1659, 0.5824], ["N", 0.1677, 0.6718, 0.5687], ["N", 0.3302, 0.0028, 0.5673], ["N", 0.1672, 0.1697, 0.5676], ["N", 0.3345, 0.5024, 0.5673], ["N", 0.498, 0.833, 0.5666], ["N", 0.4996, 0.3361, 0.5678], ["N", 0.6648, 0.6671, 0.5681], ["N", 0.83, 0.0027, 0.5677], ["N", 0.6651, 0.1696, 0.5675], ["N", 0.8329, 0.503, 0.5693], ["N", 0.9949, 0.8375, 0.5675], ["N", 0.9987, 0.3326, 0.569], ["Ga", 0.1672, 0.6675, 0.5277], ["Ga", 0.3324, 0.0006, 0.527], ["Ga", 0.1668, 0.167, 0.5274], ["Ga", 0.3337, 0.5002, 0.5272], ["Ga", 0.4997, 0.8327, 0.5266], ["Ga", 0.5, 0.3338, 0.5274], ["Ga", 0.6666, 0.6664, 0.5276], ["Ga", 0.8331, 0.0007, 0.5274], ["Ga", 0.6674, 0.1677, 0.5272], ["Ga", 0.8331, 0.5007, 0.528], ["Ga", 0.9988, 0.8338, 0.5274], ["Ga", 0.9998, 0.3326, 0.528], ["N", 0.0, 0.5, 0.514], ["N", 0.1667, 0.8333, 0.514], ["N", 0.0, 0.0, 0.514], ["N", 0.1667, 0.3333, 0.514], ["N", 0.3333, 0.6667, 0.514], ["N", 0.3333, 0.1667, 0.514], ["N", 0.5, 0.5, 0.514], ["N", 0.6667, 0.8333, 0.514], ["N", 0.5, 0.0, 0.514], ["N", 0.6667, 0.3333, 0.514], ["N", 0.8333, 0.6667, 0.514], ["N", 0.8333, 0.1667, 0.514], ["Ga", 0.0, 0.5, 0.4735], ["Ga", 0.1667, 0.8333, 0.4735], ["Ga", 0.0, 0.0, 0.4735], ["Ga", 0.1667, 0.3333, 0.4735], ["Ga", 0.3333, 0.6667, 0.4735], ["Ga", 0.3333, 0.1667, 0.4735], ["Ga", 0.5, 0.5, 0.4735], ["Ga", 0.6667, 0.8333, 0.4735], ["Ga", 0.5, 0.0, 0.4735], ["Ga", 0.6667, 0.3333, 0.4735], ["Ga", 0.8333, 0.6667, 0.4735], ["Ga", 0.8333, 0.1667, 0.4735], ["N", 0.1667, 0.6667, 0.4602], ["N", 0.3333, 1.0, 0.4602], ["N", 0.1667, 0.1667, 0.4602], ["N", 0.3333, 0.5, 0.4602], ["N", 0.5, 0.8333, 0.4602], ["N", 0.5, 0.3333, 0.4602], ["N", 0.6667, 0.6667, 0.4602], ["N", 0.8333, 1.0, 0.4602], ["N", 0.6667, 0.1667, 0.4602], ["N", 0.8333, 0.5, 0.4602], ["N", 0.0, 0.8333, 0.4602], ["N", 1.0, 0.3333, 0.4602], ["Ga", 0.1667, 0.6667, 0.4197], ["Ga", 0.3333, 1.0, 0.4197], ["Ga", 0.1667, 0.1667, 0.4197], ["Ga", 0.3333, 0.5, 0.4197], ["Ga", 0.5, 0.8333, 0.4197], ["Ga", 0.5, 0.3333, 0.4197], ["Ga", 0.6667, 0.6667, 0.4197], ["Ga", 0.8333, 1.0, 0.4197], ["Ga", 0.6667, 0.1667, 0.4197], ["Ga", 0.8333, 0.5, 0.4197], ["Ga", 0.0, 0.8333, 0.4197], ["Ga", 1.0, 0.3333, 0.4197], ["N", 0.0, 0.5, 0.4064], ["N", 0.1667, 0.8333, 0.4064], ["N", 0.0, 0.0, 0.4064], ["N", 0.1667, 0.3333, 0.4064], ["N", 0.3333, 0.6667, 0.4064], ["N", 0.3333, 0.1667, 0.4064], ["N", 0.5, 0.5, 0.4064], ["N", 0.6667, 0.8333, 0.4064], ["N", 0.5, 0.0, 0.4064], ["N", 0.6667, 0.3333, 0.4064], ["N", 0.8333, 0.6667, 0.4064], ["N", 0.8333, 0.1667, 0.4064], ["Ga", 0.0, 0.5, 0.3659], ["Ga", 0.1667, 0.8333, 0.3659], ["Ga", 0.0, 0.0, 0.3659], ["Ga", 0.1667, 0.3333, 0.3659], ["Ga", 0.3333, 0.6667, 0.3659], ["Ga", 0.3333, 0.1667, 0.3659], ["Ga", 0.5, 0.5, 0.3659], ["Ga", 0.6667, 0.8333, 0.3659], ["Ga", 0.5, 0.0, 0.3659], ["Ga", 0.6667, 0.3333, 0.3659], ["Ga", 0.8333, 0.6667, 0.3659], ["Ga", 0.8333, 0.1667, 0.3659], ["N", 0.1667, 0.6667, 0.3527], ["N", 0.3333, 1.0, 0.3527], ["N", 0.1667, 0.1667, 0.3527], ["N", 0.3333, 0.5, 0.3527], ["N", 0.5, 0.8333, 0.3527], ["N", 0.5, 0.3333, 0.3527], ["N", 0.6667, 0.6667, 0.3527], ["N", 0.8333, 1.0, 0.3527], ["N", 0.6667, 0.1667, 0.3527], ["N", 0.8333, 0.5, 0.3527], ["N", 0.0, 0.8333, 0.3527], ["N", 1.0, 0.3333, 0.3527], ["H", 0.3333, 1.0, 0.3315], ["H", 0.1667, 0.1667, 0.3315], ["H", 0.3333, 0.5, 0.3315], ["H", 0.5, 0.8333, 0.3315], ["H", 0.6667, 0.6667, 0.3315], ["H", 0.6667, 0.1667, 0.3315], ["H", 0.8333, 0.5, 0.3315], ["H", 0.0, 0.8333, 0.3315], ["H", 1.0, 0.3333, 0.3315], ["Ga", 0.0003, 0.4944, 0.9994], ["Ga", 0.171, 0.83, 0.001], ["Ga", 0.0027, 0.999, 0.0002], ["Ga", 0.1657, 0.3288, 0.9981], ["Ga", 0.3376, 0.6645, 1.0], ["Ga", 0.3333, 0.1645, 0.0008], ["Ga", 0.5043, 0.499, 0.0009], ["Ga", 0.6712, 0.8354, 0.9985], ["Ga", 0.4986, 0.9981, 0.9972], ["Ga", 0.6648, 0.33, 0.0013], ["Ga", 0.8359, 0.6653, 0.0007], ["Ga", 0.8351, 0.1643, 0.0001], ["N", 0.1702, 0.6632, 0.013], ["N", 0.3356, 0.9975, 0.0132], ["N", 0.1684, 0.1649, 0.0137], ["N", 0.3342, 0.4965, 0.0122], ["N", 0.5027, 0.8348, 0.0125], ["N", 0.4984, 0.331, 0.014], ["N", 0.67, 0.6675, 0.0138], ["N", 0.836, 0.9988, 0.0136], ["N", 0.6659, 0.1627, 0.0121], ["N", 0.8331, 0.4964, 0.0134], ["N", 0.0047, 0.8316, 0.0133], ["N", 0.0003, 0.3304, 0.0133], ["Ga", 0.1672, 0.666, 0.0536], ["Ga", 0.3342, 0.9997, 0.0536], ["Ga", 0.1667, 0.1667, 0.0536], ["Ga", 0.3329, 0.4991, 0.0532], ["Ga", 0.5009, 0.8343, 0.053], ["Ga", 0.4994, 0.3332, 0.0541], ["Ga", 0.6674, 0.6675, 0.0537], ["Ga", 0.8334, 0.9995, 0.0536], ["Ga", 0.6663, 0.1653, 0.0532], ["Ga", 0.8336, 0.4998, 0.0537], ["Ga", 0.0006, 0.8334, 0.0538], ["Ga", 0.0002, 0.3329, 0.0534], ["N", 0.0, 0.5, 0.067], ["N", 0.1667, 0.8333, 0.067], ["N", 0.0, 0.0, 0.067], ["N", 0.1667, 0.3333, 0.067], ["N", 0.3333, 0.6667, 0.067], ["N", 0.3333, 0.1667, 0.067], ["N", 0.5, 0.5, 0.067], ["N", 0.6667, 0.8333, 0.067], ["N", 0.5, 0.0, 0.067], ["N", 0.6667, 0.3333, 0.067], ["N", 0.8333, 0.6667, 0.067], ["N", 0.8333, 0.1667, 0.067], ["Ga", 0.0, 0.5, 0.1076], ["Ga", 0.1667, 0.8333, 0.1076], ["Ga", 0.0, 0.0, 0.1076], ["Ga", 0.1667, 0.3333, 0.1076], ["Ga", 0.3333, 0.6667, 0.1076], ["Ga", 0.3333, 0.1667, 0.1076], ["Ga", 0.5, 0.5, 0.1076], ["Ga", 0.6667, 0.8333, 0.1076], ["Ga", 0.5, 0.0, 0.1076], ["Ga", 0.6667, 0.3333, 0.1076], ["Ga", 0.8333, 0.6667, 0.1076], ["Ga", 0.8333, 0.1667, 0.1076], ["N", 0.1667, 0.6667, 0.1208], ["N", 0.3333, 1.0, 0.1208], ["N", 0.1667, 0.1667, 0.1208], ["N", 0.3333, 0.5, 0.1208], ["N", 0.5, 0.8333, 0.1208], ["N", 0.5, 0.3333, 0.1208], ["N", 0.6667, 0.6667, 0.1208], ["N", 0.8333, 1.0, 0.1208], ["N", 0.6667, 0.1667, 0.1208], ["N", 0.8333, 0.5, 0.1208], ["N", 0.0, 0.8333, 0.1208], ["N", 1.0, 0.3333, 0.1208], ["Ga", 0.1667, 0.6667, 0.1614], ["Ga", 0.3333, 1.0, 0.1614], ["Ga", 0.1667, 0.1667, 0.1614], ["Ga", 0.3333, 0.5, 0.1614], ["Ga", 0.5, 0.8333, 0.1614], ["Ga", 0.5, 0.3333, 0.1614], ["Ga", 0.6667, 0.6667, 0.1614], ["Ga", 0.8333, 1.0, 0.1614], ["Ga", 0.6667, 0.1667, 0.1614], ["Ga", 0.8333, 0.5, 0.1614], ["Ga", 0.0, 0.8333, 0.1614], ["Ga", 1.0, 0.3333, 0.1614], ["N", 0.0, 0.5, 0.1746], ["N", 0.1667, 0.8333, 0.1746], ["N", 0.0, 0.0, 0.1746], ["N", 0.1667, 0.3333, 0.1746], ["N", 0.3333, 0.6667, 0.1746], ["N", 0.3333, 0.1667, 0.1746], ["N", 0.5, 0.5, 0.1746], ["N", 0.6667, 0.8333, 0.1746], ["N", 0.5, 0.0, 0.1746], ["N", 0.6667, 0.3333, 0.1746], ["N", 0.8333, 0.6667, 0.1746], ["N", 0.8333, 0.1667, 0.1746], ["Ga", 0.0, 0.5, 0.2151], ["Ga", 0.1667, 0.8333, 0.2151], ["Ga", 0.0, 0.0, 0.2151], ["Ga", 0.1667, 0.3333, 0.2151], ["Ga", 0.3333, 0.6667, 0.2151], ["Ga", 0.3333, 0.1667, 0.2151], ["Ga", 0.5, 0.5, 0.2151], ["Ga", 0.6667, 0.8333, 0.2151], ["Ga", 0.5, 0.0, 0.2151], ["Ga", 0.6667, 0.3333, 0.2151], ["Ga", 0.8333, 0.6667, 0.2151], ["Ga", 0.8333, 0.1667, 0.2151], ["N", 0.1667, 0.6667, 0.2284], ["N", 0.3333, 1.0, 0.2284], ["N", 0.1667, 0.1667, 0.2284], ["N", 0.3333, 0.5, 0.2284], ["N", 0.5, 0.8333, 0.2284], ["N", 0.5, 0.3333, 0.2284], ["N", 0.6667, 0.6667, 0.2284], ["N", 0.8333, 1.0, 0.2284], ["N", 0.6667, 0.1667, 0.2284], ["N", 0.8333, 0.5, 0.2284], ["N", 0.0, 0.8333, 0.2284], ["N", 1.0, 0.3333, 0.2284], ["H", 0.3333, 1.0, 0.2495], ["H", 0.1667, 0.1667, 0.2495], ["H", 0.3333, 0.5, 0.2495], ["H", 0.5, 0.8333, 0.2495], ["H", 0.6667, 0.6667, 0.2495], ["H", 0.6667, 0.1667, 0.2495], ["H", 0.8333, 0.5, 0.2495], ["H", 0.0, 0.8333, 0.2495], ["H", 1.0, 0.3333, 0.2495], ["Ga", 0.821, 0.9168, 0.7939], ["Ga", 0.1683, 0.009, 0.9461], ["O", 0.7299, 0.7594, 0.8198], ["O", 0.3361, 0.3452, 0.6623], ["Ga", 0.686, 0.6263, 0.8956], ["Ga", 0.5939, 0.8025, 0.6899], ["O", 0.0246, 0.6682, 0.9101], ["O", 0.666, 0.8452, 0.7697], ["O", 0.7885, 0.5246, 0.7133], ["Ga", 0.3029, 0.6156, 0.7279], ["O", 0.1707, 0.9697, 0.9106], ["Ga", 0.0578, 0.3795, 0.6883], ["O", 0.8362, 0.4084, 0.7583], ["O", 0.7337, 0.1458, 0.7614], ["O", 0.904, 0.3914, 0.6706], ["O", 0.8277, 0.8544, 0.6584], ["Ga", 0.0951, 0.3941, 0.8619], ["Ga", 0.5812, 0.6988, 0.7461], ["Ga", 0.0139, 0.1766, 0.7378], ["O", 0.6292, 0.2043, 0.7066], ["O", 0.1494, 0.0203, 0.6581], ["O", 0.211, 0.9567, 0.7591], ["O", 0.8101, 0.0013, 0.8597], ["Ga", 0.7402, 0.3817, 0.8318], ["Ga", 0.0147, 0.8285, 0.8955], ["O", 0.3608, 0.6626, 0.619], ["Ga", 0.3982, 0.6228, 0.887], ["Ga", 0.6703, 0.0446, 0.941], ["O", 0.8311, 0.6957, 0.6205], ["O", 0.654, 0.9538, 0.9075], ["O", 0.0435, 0.8758, 0.7108], ["O", 0.5077, 0.5003, 0.6207], ["O", 0.8361, 0.1453, 0.9613], ["Ga", 0.499, 0.0411, 0.6909], ["Ga", 0.8187, 0.9955, 0.6372], ["Ga", 0.77, 0.2553, 0.7291], ["Ga", 0.8371, 0.83, 0.947], ["O", 0.6061, 0.5761, 0.8623], ["N", 0.019, 0.6938, 0.6676], ["Ga", 0.4943, 0.1842, 0.9394], ["Ga", 0.463, 0.1737, 0.875], ["Ga", 0.1578, 0.1863, 0.6416], ["Ga", 0.99, 0.8371, 0.6462], ["Ga", 0.1471, 0.7921, 0.6989], ["Ga", 0.4658, 0.8319, 0.64], ["O", 0.4653, 0.4043, 0.7183], ["O", 0.473, 0.7692, 0.7194], ["O", 0.1931, 0.5235, 0.6604], ["O", 0.6078, 0.4259, 0.8162], ["Al", 0.3382, 0.5099, 0.6419], ["O", 0.0208, 0.4999, 0.6193], ["O", 0.1916, 0.6978, 0.729], ["Ga", 0.0022, 0.6504, 0.9478], ["Ga", 0.0583, 0.8694, 0.7824], ["O", 0.6635, 0.1973, 0.9196], ["O", 0.2965, 0.8253, 0.6531], ["O", 0.1783, 0.8204, 0.9601], ["Ga", 0.851, 0.1609, 0.8371], ["Ga", 0.3225, 0.8855, 0.7459], ["O", 0.5092, 0.6537, 0.6613], ["O", 0.6179, 0.5357, 0.7608], ["N", 0.2647, 0.4364, 0.8798], ["Ga", 0.3349, 0.3191, 0.889], ["O", 0.4757, 0.1368, 0.6581], ["N", 0.8447, 0.6658, 0.9605], ["O", 0.1207, 0.5801, 0.8555], ["O", 0.6524, 0.2984, 0.8636], ["N", 0.3394, 0.7584, 0.9046], ["Ga", 0.1718, 0.708, 0.8856], ["Ga", 0.4178, 0.4094, 0.7591], ["O", 0.3299, 0.1409, 0.9625], ["O", 0.2061, 0.3549, 0.6191], ["O", 0.141, 0.2998, 0.9616], ["O", 0.9685, 0.1324, 0.9121], ["Ga", 0.0434, 0.6782, 0.835], ["O", 0.8305, 0.3059, 0.8141], ["O", 0.3711, 0.6798, 0.9608], ["Ga", 0.2036, 0.038, 0.725], ["N", 0.7214, 0.0096, 0.8115], ["O", 0.3341, 0.1789, 0.6198], ["N", 0.6873, 0.7239, 0.712], ["O", 0.5323, 0.5233, 0.9621], ["O", 0.0308, 0.2361, 0.6617], ["Ga", 0.2942, 0.9988, 0.6407], ["N", 0.0025, 0.9957, 0.9603], ["Ga", 0.8758, 0.8394, 0.7259], ["O", 0.8945, 0.7438, 0.7586], ["O", 0.8473, 0.5745, 0.8378], ["Ga", 0.6262, 0.1416, 0.6358], ["Ga", 0.8495, 0.5243, 0.6767], ["Ga", 0.6698, 0.6795, 0.6395], ["Al", 0.5195, 0.6674, 0.9481], ["Ga", 0.1114, 0.2029, 0.7981], ["N", 0.8037, 0.1586, 0.6234], ["O", 0.3936, 0.5661, 0.7549], ["O", 0.4876, 0.9857, 0.616], ["O", 0.6368, 0.3086, 0.6201], ["O", 0.9943, 0.0491, 0.6184], ["N", 0.6738, 0.8328, 0.9589], ["N", 0.3108, 0.3066, 0.7905], ["O", 0.2227, 0.4507, 0.7086], ["Ga", 0.9581, 0.3273, 0.6384], ["Ga", 0.4997, 0.3351, 0.641], ["O", 0.878, 0.9993, 0.7334], ["N", 0.4906, 0.0019, 0.956], ["N", 0.1896, 0.1975, 0.7269], ["O", 0.3617, 0.2413, 0.8538], ["O", 0.5275, 0.6273, 0.9128], ["Ga", 0.296, 0.3318, 0.701], ["Ga", 0.7932, 0.5509, 0.7528], ["Ga", 0.8305, 0.9797, 0.8962], ["O", 0.8991, 0.3085, 0.8712], ["N", 0.5896, 0.9513, 0.6689], ["O", 0.6303, 0.328, 0.9634], ["O", 0.1413, 0.8626, 0.6177], ["Al", 0.8699, 0.2924, 0.7794], ["Al", 0.9969, 0.1608, 0.9471], ["Ga", 0.6826, 0.4976, 0.9478], ["O", 0.7244, 0.4904, 0.9106], ["O", 0.0822, 0.7393, 0.8006], ["Ga", 0.4991, 0.9092, 0.8852], ["O", 0.0031, 0.503, 0.962], ["N", 0.8395, 0.8112, 0.9049], ["O", 0.6635, 0.4966, 0.6649], ["O", 0.0134, 0.2624, 0.7734], ["Al", 0.6242, 0.9802, 0.7772], ["O", 0.4549, 0.0149, 0.865], ["O", 0.1009, 0.8052, 0.8641], ["Ga", 0.6301, 0.5354, 0.7024], ["Ga", 0.66, 0.8627, 0.8387], ["Ga", 0.1387, 0.6467, 0.6459], ["O", 0.6609, 0.8382, 0.6186], ["Ga", 0.7658, 0.3277, 0.8939], ["O", 0.0481, 0.2597, 0.8322], ["Al", 0.6997, 0.5992, 0.8325], ["Ga", 0.4152, 0.3224, 0.8203], ["N", 0.3218, 0.9647, 0.7092], ["N", 0.4294, 0.2445, 0.9076], ["Ga", 0.3452, 0.8198, 0.9431], ["N", 0.0126, 0.0049, 0.7938], ["O", 0.5065, 0.7751, 0.8614], ["O", 0.9443, 0.2815, 0.7186], ["O", 0.4511, 0.9142, 0.7705]]}, "definitions": "The barrier for holes is the channel's valence edge less the insulator's, and that for electrons is the insulator's conduction edge less the channel's. By our own rule, the glass's valence edge passes over one filled level for every 20 anions, which in oxides usually puts it 0.2 to 0.7 eV under the highest, and with nitrogen can put it further. Its conduction edge passes over up to as many empty levels that are spread over fewer than ten atoms.", "run_times": ["r²SCAN and HSE06 on the channel's crystal (4 atoms): 11 s on 16 vCPUs (Intel Xeon).", "melt, quench and vibrations of the glass with PET-MAD, 6 runs (123 atoms): 2,472 to 3,175 s each on 4 vCPUs (AMD EPYC).", "r²SCAN relaxation of the glass in the DFT code, 6 runs (123 atoms): 132 to 253 s each on 16 vCPUs (AMD EPYC, Intel Xeon).", "levels of the glass in the DFT code, once with HSE06 and twice with dielectric-dependent PBE0, 6 runs (123 atoms): 309 to 691 s each on 16 vCPUs (AMD EPYC, Intel Xeon).", "melt and quench of the insulator on the channel with PET-MAD, 10 runs (311 atoms): 1,195 to 1,805 s each on 16 vCPUs (AMD EPYC, Intel Xeon).", "r²SCAN relaxation of the stack in the DFT code, 10 runs (401 atoms): 343 to 696 s each on 16 vCPUs (AMD EPYC, Intel Xeon)."]}